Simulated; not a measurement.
{"formula": "Ti3Sn5S12", "space_group": "Pm", "property": "relaxed structure and formation energy", "method": {"name": "r²SCAN+rVV10", "program": "dft", "known_error": "On layered crystals in our tests, it missed measured formation enthalpies by 0.08 eV per atom and volumes by 1.9% on average. Its competing phases and elements may have used any of our builds. Put on one zero, their energies agreed within 0.13 meV per atom in nine of ten, but about one magnetic run in fifty ended in another state."}, "notes": ["A learned potential took the relaxation's first steps, and DFT finished it. No distortion of lower symmetry was looked for, except any that an order of spins or orbitals brings, so the crystal may be unstable against one.", "The values with spin–orbit coupling rest on a further run, with no atom moved. All the others leave it out.", "The hull is built from a list of measured and predicted phases of these elements, in the same method. Most of those were relaxed by a learned potential and then loosely by DFT, which in a few left the potential's cell as it was.", "In our tests the cohesive energies of 22 transition metals missed by 0.4 eV per atom on average, and a compound carries its elements' errors in proportion.", "A label such as Ti1 counts that element's sites, in the structure's order.", "Our list of phases has no other structure of this formula, so none was compared."], "caution": "Some of these results are doubtful; see the notes after them.", "values": {"formation_energy_eV_per_atom": -0.962, "energy_above_hull_meV_per_atom": 7, "cohesive_energy_eV_per_atom": 4.41, "band_gap_eV": 0.47, "gap_is_direct": false, "least_direct_gap_eV": 0.5, "density_g_per_cm3": 4.22, "volume_Å3_per_atom": 22.07, "magnetic_order": "none", "formation_energy_with_spin_orbit_eV_per_atom": -0.957, "band_gap_with_spin_orbit_eV": 0.47, "least_direct_gap_with_spin_orbit_eV": 0.49, "dimensions_of_bonding": 2, "is_polar": true, "nearest_neighbours_Å": {"Ti–S": 2.35, "Sn–S": 2.54}, "neighbours": {"Ti1, Ti2 and Ti3": "6 S at 2.35 to 2.53 Å [TiS₆ octahedron, angles 86 to 96°]", "Sn1 and Sn3": "4 S at 2.60 to 3.00 Å [SnS₄, all to one side, with angles of 80 to 159°; more S from 3.44 Å]", "Sn2": "4 S (2 at 2.59, 1 at 2.68 and 1 at 3.17 Å) [SnS₄, all to one side, with angles of 77, 84, 89 and 154°; 2 more S at 3.45 Å]", "Sn4": "6 S (2 at 2.54, 3 at 2.55 and 1 at 2.58 Å) [SnS₆ octahedron, angles 84 to 94°]", "Sn5": "4 S (2 at 2.57, 1 at 2.73 and 1 at 2.95 Å) [SnS₄, all to one side, with angles of 83, 89 and 161°; 2 more S at 3.52 Å]", "S1, S8 and S11": "2 Ti at 2.42 to 2.44 Å and 1 Sn at 2.68 to 2.73 Å", "S2, S5 and S7": "1 Ti at 2.35 to 2.43 Å and 2 Sn at 2.57 to 2.60 Å", "S3 and S9": "3 Ti at 2.42 to 2.49 Å and 1 Sn at 2.98 to 3.00 Å", "S4": "3 Sn (2 at 2.54 and 1 at 2.78 Å)", "S6": "1 Ti at 2.53 Å and 3 Sn (2 at 2.55 and 1 at 3.17 Å)", "S10": "3 Sn (1 at 2.55 and 2 at 2.60 Å)", "S12": "2 Ti at 2.51 Å and 2 Sn at 2.58 and 2.95 Å"}, "shortest_distances_of_other_pairs_Å": {"Ti–Sn": 3.58, "Ti–Ti": 3.59, "Sn–Sn": 3.61}, "lowest_mixture_of_other_formulas": [{"formula": "TiSnS3", "space_group": "Pnma", "share_of_atoms": 0.75, "formation_energy_eV_per_atom": -1.118, "structure_is_by_analogy": true}, {"formula": "Sn2S3", "space_group": "Pnma", "share_of_atoms": 0.25, "formation_energy_eV_per_atom": -0.523, "structure_is_from": "the Materials Project"}], "energy_above_that_mixture_meV_per_atom": 7}, "structure": {"cell": {"a": 9.017, "b": 3.608, "c": 13.567, "beta": 90.47}, "sites": [["Ti", "1a", 0, 0, 0], ["Ti", "1a", 0.4836, 0, 0.6046], ["Ti", "1b", 0.1678, 0.5, 0.5123], ["Sn", "1a", 0.3626, 0, 0.2363], ["Sn", "1a", 0.8692, 0, 0.395], ["Sn", "1b", 0.2933, 0.5, 0.8833], ["Sn", "1b", 0.6754, 0.5, 0.1097], ["Sn", "1b", 0.7803, 0.5, 0.732], ["S", "1a", 0.0085, 0, 0.5702], ["S", "1a", 0.096, 0, 0.8392], ["S", "1a", 0.3367, 0, 0.4549], ["S", "1a", 0.4968, 0, 0.0524], ["S", "1a", 0.5858, 0, 0.7711], ["S", "1a", 0.8602, 0, 0.1613], ["S", "1b", 0.0624, 0.5, 0.3498], ["S", "1b", 0.1551, 0.5, 0.0605], ["S", "1b", 0.3165, 0.5, 0.6627], ["S", "1b", 0.5595, 0.5, 0.2803], ["S", "1b", 0.6454, 0.5, 0.551], ["S", "1b", 0.8229, 0.5, 0.948]], "relaxed_in": "r²SCAN+rVV10", "before_relaxation": {"source": "a calculated one from the Materials Project", "space_group": "Pm", "cell": {"a": 9.172, "b": 3.619, "c": 13.816, "beta": 90.43}, "sites": [["Ti", "1a", 0, 0, 0], ["Ti", "1a", 0.4853, 0, 0.6064], ["Ti", "1b", 0.1776, 0.5, 0.5132], ["Sn", "1a", 0.3768, 0, 0.2354], ["Sn", "1a", 0.8842, 0, 0.3995], ["Sn", "1b", 0.2883, 0.5, 0.8878], ["Sn", "1b", 0.6838, 0.5, 0.1105], ["Sn", "1b", 0.7754, 0.5, 0.7308], ["S", "1a", 0.0199, 0, 0.57], ["S", "1a", 0.0971, 0, 0.842], ["S", "1a", 0.3439, 0, 0.4579], ["S", "1a", 0.506, 0, 0.0557], ["S", "1a", 0.5861, 0, 0.7704], ["S", "1a", 0.8655, 0, 0.1601], ["S", "1b", 0.0719, 0.5, 0.3534], ["S", "1b", 0.1541, 0.5, 0.0594], ["S", "1b", 0.3206, 0.5, 0.6625], ["S", "1b", 0.5689, 0.5, 0.2785], ["S", "1b", 0.6459, 0.5, 0.5544], ["S", "1b", 0.826, 0.5, 0.9499]]}}, "notes_on_the_results": {"notes": ["With a gap as narrow as this crystal's, r²SCAN+rVV10 can put the wrong valley lowest, as it does in Ge.", "Through its 6 S, Ti1 shares edges with 2 Ti and 4 Sn, and corners with 3 Sn. Through their 6 S, Ti2 and Ti3 each share edges with 4 Ti and 2 Sn, and corners with 3 Sn. Through its 4 to 6 S, each Sn shares edges with 0 to 2 Ti and 0 to 4 Sn, and corners with 0 to 3 Ti and 2 to 4 Sn (Sn–S–Sn 88 to 141°).", "The strongest bonds, judged by their lengths, form layers, and the shortest contact between those is Sn–S at 3.00 Å.", "The formation energy is relative to ω-Ti (lower in r²SCAN+rVV10 than its usual form), grey Sn and orthorhombic S₈.", "No moments survive from a start with parallel spins.", "The band gap is indirect, from a point near k = (0.22, 0, −0.04) to the zone-boundary point k = (0.5, 0, 0). At their nearest, the two edges' k-points lie 0.20 Å⁻¹ apart. The least direct gap lies at a point near k = (0.22, 0, −0.04). Here k is in the reciprocal axes of the conventional cell.", "In r²SCAN+rVV10, a gap as narrow as this crystal's is often half the real one, or less."]}, "run_times": {"relaxation_and_ground_state": ["The learned potential PET-MAD, first guess at the structure, which DFT may not use (20 atoms): 12 s on 4 vCPUs (Intel Xeon).", "r²SCAN+rVV10 single point, 3 runs (20 atoms): from 29 s (20 k-points, spin-polarised) to 37 s (30 k-points) on 4 vCPUs (Intel Xeon), summing to 95 s.", "r²SCAN+rVV10 relaxation, 2 runs (20 atoms): 45 s (84 k-points, 2 steps) and 1.7 min (48 k-points, 9 steps) on 4 vCPUs (Intel Xeon).", "r²SCAN+rVV10 single point with band energies, 2 runs (20 atoms, 56 k-points): 48 s (bands at 26 k-points) and 3.2 min (bands at 96 k-points) on 4 vCPUs (Intel Xeon).", "r²SCAN+rVV10 single point with band energies (20 atoms, 56 k-points, bands at 30 k-points): 13 s on 16 vCPUs (AMD EPYC).", "r²SCAN+rVV10+SOC single point with band energies (20 atoms, 30 k-points, bands at 13 k-points): 31 s on 16 vCPUs (Intel Xeon).", "Together these used 45 vCPU-minutes."]}}